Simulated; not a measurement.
{"formula": "Ho5Ga3", "space_group": "P4/ncc", "property": "Bader charges", "method": {"name": "r²SCAN, with Bader's analysis of the density", "program": "our DFT code", "known_error": "In our tests on ten compounds of lanthanides with 4f in the core, our DFT code's charge on the lanthanide was 0.03 to 0.08 e higher than VASP's, and no other element's differed by more."}, "notes": ["Sites are numbered by element in the order of the structure's list, and are given only where an element's atoms differ by 0.05 e or more.", "A Bader charge is not an oxidation state: in a salt it's usually smaller, and in an alloy it also counts how the atoms share the space.", "Our own script averages the atoms' charges, and gives any maximum of the density on a bond between two like atoms of a non-metal or metalloid to those atoms.", "Electrons between the atoms, as in an electride, count as an atom's unless the density has a maximum there.", "The remaining notes are on the crystal's structure and ground state.", "Ho is calculated as trivalent, with its 4f electrons held in the core, so their moment and levels are left out. Its PAW file is pslibrary's, regenerated with an added f projector that was set by agreement with VASP."], "structure": {"origin_choice": 2, "cell": {"a": 7.557, "c": 13.994}, "sites": [["Ho", "4c", 0.25, 0.25, 0.2323], ["Ho", "16g", 0.0706, 0.5906, 0.1031], ["Ga", "4c", 0.25, 0.25, 0.0056], ["Ga", "8f", 0.1278, 0.8722, 0.25]], "relaxed_in": "r²SCAN", "starting_structure": "a calculated one from the Materials Project"}, "values": {"mean_charges_e": {"Ho": 1.21, "Ga": -2.02}, "charges_of_unlike_sites_e": {"Ho1": 1.29, "Ho2": 1.19, "Ga1": -2.34, "Ga2": -1.86}, "mean_basin_volumes_Å3": {"Ho": 20.9, "Ga": 31.7}}, "ground_state": {"method": "r²SCAN", "program": "our DFT code", "energy_above_hull_meV_per_atom": 11, "magnetic_order_without_4f_moments": "none"}, "notes_on_the_results": {"notes": ["The remaining notes are on the crystal's structure and ground state.", "Its lanthanide's own metal may have a lower magnetic order or stacking than we have counted, which could raise the energy above the hull slightly.", "In r²SCAN the crystal came out without moments, but a metal with much Ho can have a lower state with weak 5d moments, as the element has. Its formation energy, and any height above the hull, would then be slightly too high."]}, "run_times": {"this_property": ["Our DFT code, r²SCAN single point with Bader charges (32 atoms, 128 k-points): 49 s on 16 vCPUs (AMD EPYC)."]}}